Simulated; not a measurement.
{"formula": "ZrS2", "space_group": "P-3m1", "property": "point defect", "of": {"defect": "interstitial Li"}, "method": {"name": "HSE06 supercell at one k-point, with the atoms relaxed from where r²SCAN+rVV10 left them after a search in PBEsol, and corrected for its size, with r²SCAN+rVV10's changes of energy in a larger supercell of 108 atoms", "program": "VASP 6.6.1, with our DFT code for the band gap and the permittivities, and pydefect 0.10.1 for the correction", "known_error": "This sort of defect wasn't checked systematically, but donors' levels deeper than 0.1 eV were 0.3 eV from measured ones on average, and anion vacancies' 0.5 eV; those tests had no larger supercell and no relaxation in the hybrid."}, "notes": ["Charges from +1 to −1 were calculated, in a supercell of 54 atoms whose images lie 11.0 Å apart. There, at one mean-value k-point, away from Γ, VASP relaxed seven defect structures with PBEsol, and then, with r²SCAN+rVV10, the best at each charge that the defect held. A relaxation stops, often at its first step in the second functional, once it is predicted to gain under 4 meV more in the first or 8 meV in the second, and that gain is counted. One that runs out of steps may have up to 50 meV left. The size correction (after Kumagai and Oba) uses a static permittivity of 6 to 43 by axis.", "Only the nearest neighbours are listed, so longer bonds may be left out.", "A shallow level's depth isn't the hybrid's own, since the model takes its mass and permittivity from the study in r²SCAN.", "The remaining notes are on the crystal's structure and ground state.", "The gap in r²SCAN+rVV10 is typically 20 to 30% too narrow, by our tests."], "caution": "Some of these results are doubtful; see the notes after them.", "structure": {"cell": {"a": 3.674, "c": 5.862}, "sites": [["Zr", "1a", 0, 0, 0], ["S", "2d", "1/3", "2/3", 0.2461]], "relaxed_in": "r²SCAN+rVV10", "starting_structure": "a calculated one from the Materials Project"}, "values": {"host_band_gap_eV": 1.71, "stable_charges": [1, 0], "transition_levels": [{"charges": "+1/0", "above_valence_band_eV": 1.69, "below_conduction_band_eV": 0.02, "kind": "shallow donor"}]}, "ground_state": {"method": "r²SCAN+rVV10", "program": "our DFT code", "energy_above_hull_meV_per_atom": 0, "magnetic_order": "none"}, "notes_on_the_results": {"notes": ["VASP then relaxed the perfect cell and two of the defect's structures in HSE06, on the same lattice but without dispersion forces. The perfect cell's atoms moved by up to 0.02 Å, which gained 0.05 eV, and the defect's structures were given the same moves beforehand. The valence-band top is the perfect cell's highest level, moved by r²SCAN's step from its k-point to the true top. The gap of 1.71 eV is HSE06's by our DFT code on r²SCAN's structure, plus the 0.04 eV by which relaxing widened it at the cell's k-point.", "With r²SCAN+rVV10, VASP also relaxed the states that are stable or nearly so in a larger supercell, of 108 atoms whose images lie 14.0 Å apart, and corrected them likewise. That changed their energies by +0.08 eV at +1. HSE06 wasn't run in that cell, and its energies at those charges are given the same changes.", "As the Fermi level rises through the gap, the defect's charge goes from +1 to 0. (+1/0) is shallow: no deeper state of its electron was found, and a hydrogen-like model with a calculated band mass of 0.68 free-electron masses binds it by roughly 0.019 eV. No negative state was found to be stable in the gap.", "Counting from the valence-band top, the study from r²SCAN+rVV10's energies, in HSE06's gap of 1.67 eV on r²SCAN's structure, has (+1/0) shallow, about 0.019 eV from the conduction-band bottom by a hydrogen-like model.", "At a charge of +1, it has 6 S at 2.57 to 2.60 Å.", "In HSE06 some of the charge is in a band at a charge of 0, so that state is left out.", "The defect's own relaxation in HSE06 gained 0.00 eV at +1.", "These further numbers aren't settled. A state at a charge of 0 isn't counted, since some of the charge is in a band. If it is counted, then by HSE06's own states, at +1 and 0, (+1/0) lies 0.04 eV inside the conduction band. The energy of so spread an electron depends on the cell. At its one k-point, the perfect crystal's lowest empty level lies 0.25 eV above the conduction-band bottom, and the electron gains up to 0.11 eV by exchange with itself."]}, "run_times": {"this_property": ["Our DFT code, r²SCAN single point, 2 runs (3 atoms): 5 s (144 k-points) and 6 s (700 k-points) on 4 vCPUs (AMD EPYC).", "Our DFT code, r²SCAN single point with band energies, 3 runs (3 atoms): from 3 s (144 k-points, bands at 41 k-points) to 6 s (144 k-points, bands at 127 k-points) on 4 vCPUs (AMD EPYC), summing to 13 s.", "Our DFT code, HSE06 single point with band energies (3 atoms, 288 k-points, bands at 3 k-points): 21 s on 16 vCPUs (AMD EPYC).", "Our DFT code, r²SCAN DFPT Γ-point phonons, permittivity and Born charges with their ground state (3 atoms, 288 k-points, 288-point k-mesh for the density and further k-points of its own for the field's response): 17 s on 4 vCPUs (AMD EPYC).", "pydefect, finite-size charge corrections, 9 runs: 2 to 3 s each on 4 vCPUs, summing to 19 s.", "Its runs, timed or not, include those on the perfect crystal, and the semilocal search for the defect's structures."]}}